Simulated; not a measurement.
{"material": "amorphous Co₇₁Ti₁₅B₁₄", "nominal_atomic_percent": {"B": 14.0, "Co": 71.0, "Ti": 15.0}, "how_its_cells_were_made": "The learned potential PET-OMat-S 1.0 cooled 4 melts of about 100 atoms (starting temperature 2600 to 3200 K) at 73 to 87 K/ps, with its pressure corrected to DFT's, to 45% of their starting temperature, and then to 300 K in a few ps. VASP, in r²SCAN at one k-point, with collinear spin from a ferromagnetic start, then relaxed each glass's atoms and volume at 0 K. So fast a quench leaves more disorder than a real glass has, and the composition may really crystallise or unmix.", "cell": "Number 3 of 4. One cell's values scatter about the glass's.", "atoms_in_the_cell": {"B": 14, "Co": 70, "Ti": 15}, "structure": {"method": "A learned potential's quench, relaxed in r²SCAN by VASP.", "cubic_cell_side_angstrom": 10.219, "positions_angstrom": {"B": [[5.4, 0.55, 5.5], [0.84, 4.05, 5.48], [0.48, 5.62, 6.36], [3.97, 6.22, 5.31], [7.97, 5.46, 3.22], [9.63, 8.16, 2.38], [9.85, 0.94, 5.0], [9.51, 7.57, 8.32], [0.5, 6.36, 0.41], [5.9, 1.84, 2.76], [9.58, 1.38, 9.1], [2.02, 9.28, 10.2], [6.64, 8.56, 0.64], [5.72, 8.14, 7.66]], "Co": [[0.1, 10.11, 1.31], [1.85, 4.97, 9.77], [7.39, 3.25, 3.69], [3.88, 4.83, 3.74], [9.79, 3.64, 2.6], [0.54, 3.07, 9.01], [1.67, 2.9, 1.18], [7.07, 3.13, 7.03], [9.87, 9.58, 8.74], [1.32, 1.0, 9.63], [5.83, 9.6, 9.17], [9.67, 9.6, 3.73], [4.83, 6.18, 1.73], [7.72, 5.0, 5.21], [5.43, 2.36, 4.7], [4.31, 9.79, 7.26], [9.26, 7.97, 0.28], [9.85, 5.3, 4.39], [5.58, 4.67, 5.59], [0.72, 1.48, 3.11], [9.46, 2.89, 4.82], [3.56, 4.3, 1.2], [7.91, 4.44, 1.52], [5.88, 7.13, 9.66], [2.04, 5.69, 5.1], [7.87, 0.94, 7.95], [2.53, 0.52, 1.43], [9.59, 6.23, 2.1], [4.54, 2.04, 1.06], [5.55, 3.89, 2.49], [8.57, 1.36, 2.86], [6.0, 1.87, 9.31], [1.53, 4.03, 7.29], [1.45, 2.05, 5.41], [10.13, 5.65, 8.44], [5.02, 1.79, 7.18], [7.7, 8.32, 8.47], [8.97, 6.65, 6.4], [7.12, 2.34, 1.21], [5.11, 4.12, 7.81], [2.83, 8.03, 5.83], [3.36, 7.22, 3.39], [7.83, 1.46, 5.6], [3.78, 8.1, 8.79], [2.52, 1.62, 7.47], [7.97, 9.07, 2.06], [6.91, 7.48, 5.93], [3.73, 0.48, 9.48], [2.92, 6.84, 0.51], [9.95, 4.47, 0.41], [4.85, 6.49, 7.11], [8.31, 3.19, 9.18], [1.12, 9.89, 5.53], [1.31, 8.08, 1.68], [4.68, 0.25, 3.39], [5.92, 6.25, 3.89], [0.77, 7.69, 6.94], [9.26, 4.09, 6.87], [4.23, 5.54, 9.34], [8.21, 7.38, 3.94], [9.61, 2.12, 0.81], [1.2, 7.66, 9.33], [5.79, 8.32, 2.73], [3.42, 0.71, 5.44], [7.13, 6.74, 1.63], [6.59, 9.75, 6.69], [8.24, 5.99, 9.9], [1.61, 3.7, 3.7], [5.99, 0.22, 1.36], [10.12, 1.49, 7.15]], "Ti": [[9.03, 9.22, 6.29], [4.15, 8.85, 1.14], [8.01, 0.21, 0.08], [3.34, 2.27, 3.23], [2.37, 9.57, 3.55], [6.01, 4.33, 0.04], [1.71, 5.56, 2.34], [2.56, 6.14, 7.63], [7.18, 5.69, 7.78], [7.05, 10.04, 4.04], [4.92, 8.47, 5.07], [1.92, 9.59, 7.82], [0.61, 7.53, 4.38], [3.34, 3.04, 9.16], [3.38, 3.5, 5.91]]}}, "density": {"method": "The volume that VASP's r²SCAN gave after the learned potential's quench.", "known_error": "Against 31 measured amorphous metals it was 3% high on average, and its root-mean-square error in a change was 9%.", "g_per_cm3": 7.77}}